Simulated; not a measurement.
{"formula": "HfAs8O18", "space_group": "C2/c", "property": "point defect", "of": {"defect": "Cl on O's site", "site": ["O", "8f", 0.1955, 0.4354, 0.5558]}, "method": {"name": "HSE06 supercell at one k-point, with the atoms held where r²SCAN left them after a search in PBEsol, and corrected for its size", "program": "VASP 6.6.1, with our DFT code for the band gap and the permittivities, and pydefect 0.10.1 for the correction"}, "notes": ["VASP then ran HSE06 on four of the defect's structures and on the perfect cell, with the atoms held. Those are the states that were stable in r²SCAN or might become so, and the hybrid hasn't tested any other charge. The valence-band top is the perfect cell's highest level, moved by r²SCAN's step from its k-point to the true top, and the gap of 5.1 eV is HSE06's by our DFT code. These values leave out spin–orbit coupling, which hardly changes the ground state's gap.", "Only the nearest neighbours are listed, so longer bonds may be left out.", "The remaining notes are on the crystal's structure and ground state.", "The gap in r²SCAN is typically 20 to 30% too narrow, by our tests."], "caution": "Some of these results are doubtful; see the notes after them.", "structure": {"cell": {"a": 17.928, "b": 4.88, "c": 17.132, "beta": 98.29}, "sites": [["Hf", "4e", 0, 0.2089, 0.25], ["As", "8f", 0.0029, 0.284, 0.6007], ["As", "8f", 0.125, 0.3014, 0.4823], ["As", "8f", 0.1425, 0.2919, 0.7741], ["As", "8f", 0.1953, 0.3327, 0.1364], ["O", "8f", 0.0355, 0.0245, 0.8559], ["O", "8f", 0.0458, 0.4593, 0.1542], ["O", "8f", 0.0672, 0.1385, 0.5476], ["O", "8f", 0.0687, 0.3878, 0.9718], ["O", "8f", 0.0898, 0.4639, 0.3072], ["O", "8f", 0.0984, 0.0259, 0.7276], ["O", "8f", 0.1955, 0.4354, 0.5558], ["O", "8f", 0.2021, 0.1931, 0.8572], ["O", "8f", 0.206, 0.4108, 0.7153]], "relaxed_in": "r²SCAN", "starting_structure": "a guess, made by putting other elements into another crystal's structure, and relaxing or resizing it with learned potentials"}, "values": {"host_band_gap_eV": 5.14, "stable_charges": [1, -1], "transition_levels": [{"charges": "+1/-1", "above_valence_band_eV": 2.45, "below_conduction_band_eV": 2.69}]}, "ground_state": {"method": "r²SCAN", "program": "our DFT code", "energy_above_hull_meV_per_atom": 0, "magnetic_order": "none"}, "notes_on_the_results": {"notes": ["Charges from +1 to −1 were calculated, in a supercell of 108 atoms whose images lie 9.3 Å apart. There, at one mean-value k-point, away from Γ, VASP relaxed 14 defect structures with PBEsol, and then, with r²SCAN, the best at each charge that the defect held. A relaxation stops, often at its first step in the second functional, once it is predicted to gain under 4 meV more in the first or 8 meV in the second, and that gain is counted. One that runs out of steps may have up to 50 meV left. The size correction (after Kumagai and Oba) uses a static permittivity of 8.6 to 10.4 by axis. Of three sites it is on the one that is lowest at a charge of +1, by 0.53 and 0.63 eV in PBEsol. Its other charges were started only there, and on another site its levels may differ. Of the nine sites that O has, only three were calculated.", "As the Fermi level rises through the gap, the defect's charge goes from +1 to −1. (+1/−1) lies 2.45 eV above the valence-band top and 2.69 eV below the conduction-band bottom. It takes more than one electron at once (negative U), and there the charge 0 lies 1.00 eV higher.", "Counting from the valence-band top, the study from r²SCAN's energies, in the same gap, has (+1/−1) at 2.37 eV.", "At a charge of +1, it has 2 As at 2.34 to 2.53 Å and 1 O at 2.71 Å, where O had 2 As at 1.78 Å and 1 O at 2.53 Å, and lies 0.5 Å off the site. At a charge of −1, it has 1 As at 2.24 Å, where O had 2 As at 1.78 Å (of which 1 As is now 3.75 Å away), and lies 1.9 Å off the site, and one O atom has moved 2.0 Å towards the defect's site.", "HSE06 often makes so wide a gap too narrow, by a few tenths of an eV or, in the widest, by over 2 eV, so levels may lie further from one edge or both than is given, and one just inside the true gap may be missed."], "on_the_method": {"known_error": "Twenty donors' levels were 0.13 eV from measured ones on average, but the eight deeper than 0.1 eV were 0.3 off and the worst 1.2."}}, "run_times": {"this_property": ["Our DFT code, HSE06 single point with band energies (54 atoms, 15 k-points, bands at 5 k-points): 4.8 min on 32 vCPUs (AMD EPYC).", "Our DFT code, r²SCAN single point with band energies (54 atoms, 36 k-points, bands at 4 k-points): 12 s on 16 vCPUs (AMD EPYC).", "Our DFT code, r²SCAN DFPT Γ-point phonons, permittivity and Born charges with their ground state (54 atoms, 15 k-points, further k-points of its own for the field's response): 7.5 min on 16 vCPUs (Intel Xeon).", "pydefect, finite-size charge corrections, 24 runs: 2 to 4 s each on 4 vCPUs, summing to 68 s.", "Its runs, timed or not, include those on the perfect crystal, and the semilocal search for the defect's structures."]}}